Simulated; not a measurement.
{"formula": "BaAg2GeSe4", "space_group": "I222", "property": "effective masses", "method": {"name": "r²SCAN+rVV10 without spin–orbit coupling or phonons, as the bare bands' conductivity masses, averaged over each edge's carriers at 300 K", "program": "The DFT code and BoltzTraP2 26.3.1"}, "notes": ["A carrier's mass is the harmonic mean over directions.", "The distance to the next band is the least at one k-point, among the states within 0.1 eV of the edge.", "Coordinates of k are in the reciprocal axes of the conventional cell.", "The remaining notes are on the crystal's structure and ground state.", "r²SCAN+rVV10 puts Cu's and Ag's filled d levels too high, so such a compound's gap is typically 0.6 to 1.1 eV too narrow, and can close."], "caution": "Some of these results are doubtful; see the notes after them.", "values": {"electron_mass_mₑ": 0.44, "electron_masses_by_direction_mₑ": {"along c": 0.37, "along a": 0.45, "along b": 0.53}, "electron_density_of_states_mass_mₑ": 0.44, "effective_density_of_conduction_states_at_300_K_per_cm3": 7.3e+18, "conduction_bottom_at": "zone-boundary point k = (0, 0, 1)", "distance_to_the_next_conduction_band_eV": 1.68, "hole_mass_mₑ": 0.38, "hole_masses_by_direction_mₑ": {"along a": 0.32, "along b": 0.32, "along c": 0.61}, "hole_density_of_states_mass_mₑ": 0.38, "effective_density_of_valence_states_at_300_K_per_cm3": 6e+18, "valence_top_at": "zone-boundary point k = (0, 0, 1)", "distance_to_the_next_valence_band_eV": 1.65}, "structure": {"cell": {"a": 7.049, "b": 7.289, "c": 8.21}, "sites": [["Ag", "4i", 0, 0, 0.3148], ["Ba", "2b", 0.5, 0, 0], ["Ge", "2d", 0, 0.5, 0], ["Se", "8k", 0.1928, 0.3083, 0.8376]], "relaxed_in": "r²SCAN+rVV10", "starting_structure": "a measured one from the Crystallography Open Database"}, "ground_state": {"method": "r²SCAN+rVV10", "program": "dft", "energy_above_hull_meV_per_atom": 0, "magnetic_order": "none"}, "notes_on_the_results": {"notes": ["The gap of these bands, 0.39 eV, is well under HSE06's with spin–orbit coupling, 0.92, so their edges may be other states than the real ones, or have other shapes."], "on_the_method": {"known_error": "These bands' gap is far from HSE06's, which our tests don't cover, and a light band's mass can then be off by a factor of two or more."}}, "run_times": {"this_property": ["r²SCAN+rVV10 single point with band energies (8 atoms, 108 k-points, bands at 51 k-points): 23 s on 4 vCPUs (AMD EPYC).", "r²SCAN+rVV10 single point with band energies, 5 runs (8 atoms, 108 k-points): from 10 s (bands at 116 k-points) to 25 s (bands at 320 k-points) on 16 vCPUs, summing to 86 s.", "BoltzTraP2, band interpolation and Boltzmann transport (8 atoms, 2 bands, 419 irreducible k-points): 17 s on 4 vCPUs (Intel Xeon).", "Together these used 26 vCPU-minutes."]}}